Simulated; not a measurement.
{"formula": "LiZnPS4", "space_group": "I-4", "property": "relaxed structure and formation energy", "method": {"name": "r²SCAN", "program": "dft", "known_error": "On compounds other than oxides and halides in our tests, it missed measured formation enthalpies by 0.06 eV per atom and volumes by 1.6% on average. Its competing phases and elements may have used any of our builds. Put on one zero, their energies agreed within 0.13 meV per atom in nine of ten, but about one magnetic run in fifty ended in another state."}, "notes": ["A learned potential took the relaxation's first steps, and DFT finished it. No distortion of lower symmetry was looked for, except any that an order of spins or orbitals brings, so the crystal may be unstable against one.", "The hull is built from a list of measured and predicted phases of these elements, in the same method. Most of those were relaxed by a learned potential and then loosely by DFT, which in a few left the potential's cell as it was.", "The formation energy is relative to bcc Li, hcp Zn, black P (measured enthalpies usually start from red P or else from white P, which lies higher) and orthorhombic S₈.", "Our list of phases has no other structure of this formula, so none was compared.", "The gap in r²SCAN is typically 20 to 30% too narrow, by our tests."], "values": {"formation_energy_eV_per_atom": -0.791, "energy_above_hull_meV_per_atom": 0, "cohesive_energy_eV_per_atom": 3.4, "band_gap_eV": 3.08, "gap_is_direct": false, "least_direct_gap_eV": 3.5, "density_g_per_cm3": 2.57, "volume_Å3_per_atom": 21.35, "magnetic_order": "none", "dimensions_of_bonding": 3, "is_polar": false, "nearest_neighbours_Å": {"P–S": 2.05, "Zn–S": 2.34, "Li–S": 2.43}, "neighbours": {"Li": "4 S at 2.43 Å [LiS₄ tetrahedron, angles 104 to 121°]", "Zn": "4 S at 2.34 Å [ZnS₄ tetrahedron, angles 105 to 118°]", "P": "4 S at 2.05 Å", "S": "1 P at 2.05 Å, 1 Zn at 2.34 Å and 1 Li at 2.43 Å"}, "lowest_mixture_of_other_formulas": [{"formula": "Li10Zn7P8S32", "space_group": "P1", "share_of_atoms": 0.814, "formation_energy_eV_per_atom": -0.826, "structure_is_from": "the Materials Project"}, {"formula": "Zn3P2S8", "space_group": "P-4n2", "share_of_atoms": 0.186, "formation_energy_eV_per_atom": -0.582, "structure_is_from": "the Materials Project"}], "energy_above_that_mixture_meV_per_atom": -11}, "measured": ["Measured at an unlisted temperature: a = 5.738 Å and c = 8.914 Å (Jörgens et al., Zeitschrift für anorganische und allgemeine Chemie 628, 1765, 2002; COD 1531663). The relaxed volume is 1.9% larger. In the measured cell, the relaxed fractional coordinates put every atom within 0.02 Å of its measured place.", "The measured optical gap is 3.38 eV, at an unstated temperature, taken here to be of the form with space group I-4 (quoted by Zhou et al., Inorganic Chemistry Frontiers, 2022).", "Measured: volume 20.96 Å³/atom (diffraction)."], "structure": {"cell": {"a": 5.772, "c": 8.973}, "sites": [["Li", "2a", 0, 0, 0], ["Zn", "2b", 0, 0, 0.5], ["P", "2c", 0, 0.5, 0.25], ["S", "8g", 0.2095, 0.2764, 0.3659]], "relaxed_in": "r²SCAN", "before_relaxation": {"source": "a measured one from the Crystallography Open Database", "space_group": "I-4", "cell": {"a": 5.738, "c": 8.914}, "sites": [["Li", "2a", 0, 0, 0], ["Zn", "2b", 0, 0, 0.5], ["P", "2c", 0, 0.5, 0.25], ["S", "8g", 0.2125, 0.2772, 0.3652]]}}, "notes_on_the_results": {"notes": ["Through its 4 S, Li shares corners with 4 Zn and 4 P. Through its 4 S, Zn shares corners with 4 Li and 4 P. Through its 4 S, P shares corners with 4 Li and 4 Zn.", "The relaxed crystal is itself among the listed phases, one from the Materials Project, and the Materials Project or the COD lists a sample in its space group.", "No moments survive from a start with parallel spins.", "The band gap is indirect, from the zone-boundary point k = (0.5, 0.5, 0) to the zone-boundary point k = (0, 0, 1). The least direct gap lies at the zone-boundary point k = (0.5, 0.5, 0). Here k is in the reciprocal axes of the conventional cell."]}, "run_times": {"relaxation_and_ground_state": ["r²SCAN single point, 2 runs (7 atoms): 7 s (4×4×4 k-mesh, spin-polarised) and 8 s (245 k-points) on 4 vCPUs (AMD EPYC).", "r²SCAN relaxation (7 atoms, 4×4×4 k-mesh, 5 steps): 8 s on 4 vCPUs (AMD EPYC).", "r²SCAN single point with band energies, 3 runs (7 atoms, 4×4×4 k-mesh): from 6 s (bands at 35 k-points) to 9 s (bands at 77 k-points) on 4 vCPUs (AMD EPYC), summing to 21 s.", "Together these used 2.9 vCPU-minutes."]}}